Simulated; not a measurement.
{"material": "amorphous SiO₂/largely crystalline HfO₂ with an oxide layer of 50% Be and 50% P", "family": "dipole layers between amorphous silica and largely crystalline hafnia", "design": {"dopant": "Be", "codopant": "P", "share": 50}, "added_cations_1e14_per_cm2": {"Be": 3.63, "P": 3.63}, "method": "Learned potentials made this structure. NEP89 quenched the two films, and PET-MAD relaxed them, and then, with every mass set to 25 u, melted the middle of the stack at 5000 K, held it at 3200 K for 4.5 ps, cooled it to 1400 K in 9 ps and then to 100 K, and relaxed it. r²SCAN at 500 eV (PAW, Γ point, dipole correction) then relaxed it for up to 12 steps, towards 0.12 eV/Å. Atoms tagged 0 stayed where the potentials put them, and those tagged 2 moved as one body. The undoped stacks' and crystalline oxides' values were calculated beforehand in the DFT code, with the same PAW files. A threshold shift is the vacuum step of a blank, which is the same stack with a layer of HfO₂, less this stack's. In trials with P alone, no chain of bonds joined the silica to the hafnia in 3 of 16 cells. The shift of such a cell is that of two separate faces with the oxide between them, and not of a bonded gate stack.", "check_against_measurements": "This method missed its check: for six elements, differences between mean shifts were 0.32 V off, where 0.25 was allowed and predicting no change gives 0.44. That supports a large change's direction, and not its size. The other quantities are unchecked. No measured shift was compared for Be. No measured shift was compared for P.", "limits": "There is no silicon channel, gate metal or fixed charge, and the layer was put at the interface by hand. The potentials have no explicit long-range electrostatics. PET-MAD's energies favour large dipoles more than r²SCAN's do, so it probably exaggerates differences between layers. The slab's free faces can set its gap. The melt's height is fixed by an assumed volume for each oxide, which the added thickness mostly repeats.", "note": "This is one small glass. Its step scatters from glass to glass by 0.6 to 1.2 V, depending on the layer, so only the mean of many is a prediction. A state's shares are as the DFT code divides it among the atoms, and another division would give other shares.", "zero_of_the_shifts": "The blank only adds HfO₂ to HfO₂, which should shift nothing, yet its vacuum step lies 0.26 ± 0.05 V from that of the stack with no layer, for an unknown cause. So the zero of these shifts is unsure by about that much, and those from the blank were mostly more negative than the measured ones. This layer's mean shift is negative from the blank and positive from the stack with no layer, so the calculation doesn't show which way it moves a threshold.", "threshold_shift_of_all_cells_V": {"mean": -0.254, "standard_error": 0.106, "cells": 126, "mean_from_the_stack_with_no_layer": 0.026}, "r2SCAN": {"vacuum_step_hafnia_less_silica_eV": -2.711, "slab_gap_eV": 3.314, "highest_filled_state_shares": {"O": 0.95, "Si": 0.03, "Hf": 0.0, "Be": 0.02, "P": 0.0}, "lowest_empty_state_shares": {"O": 0.41, "Si": 0.0, "Hf": 0.57, "Be": 0.0, "P": 0.01}, "threshold_shift_V": 1.743, "largest_force_left_eV_per_angstrom": 0.407, "dopants": {"Be": {"effective_coordination_number": 2.81, "oxygen_bond_angstrom": 1.527, "share_of_its_oxygens_on_Si": 0.6, "share_of_its_oxygens_on_Hf": 0.1}, "P": {"effective_coordination_number": 3.96, "oxygen_bond_angstrom": 1.534, "share_of_its_oxygens_on_Si": 0.06, "share_of_its_oxygens_on_Hf": 0.75}}, "Si_O_Si_bridges": 43, "oxygens_on_one_Si": 10, "O_O_bonds": 0}, "structure_from_the_learned_potentials": {"cell_angstrom": [10.5, 10.5, 29.0], "elements": "O O O Si O O Si O O Si Si Si O O Si Si O Si O Si O Si Si Si O O Si O Si O O O Si Si O O Si O O Si O O Si O O O O O O O O O O Si O Si Si O O Si O O O O O O O O Si O O O O Hf Hf O O O O O O O O Hf Hf O O Hf O O O Hf O O O O Hf Hf O O O O Hf O Hf O O O Hf O Hf Hf O O O O O Hf Hf Hf O O O Hf Hf O O Hf O Hf O O O Hf O Hf O O O O Hf O Hf O O O O O O Be O Be O P O O P O Be P O Be O P O O", "tags": "0110111100111100010000100000110111010111101111010000110011100111100010102121122122212112121111111122221112222122121112211221221112222211211222111111111111111111111111", "positions_angstrom": [[9.99, 1.163, 5.342], [6.781, 1.254, 10.81], [2.672, 5.266, 12.496], [6.334, 0.602, 7.132], [10.225, 8.249, 9.264], [7.862, 5.036, 12.585], [8.933, 3.917, 13.043], [9.689, 7.666, 11.915], [8.33, 4.993, 7.834], [7.31, 4.896, 9.099], [0.086, 1.763, 9.276], [4.363, 8.539, 9.875], [8.031, 9.37, 10.68], [0.548, 2.986, 10.194], [10.016, 8.405, 7.723], [2.273, 7.023, 6.952], [2.165, 5.665, 6.054], [6.854, 6.018, 11.799], [5.89, 4.426, 8.418], [10.462, 2.546, 6.131], [2.137, 4.033, 8.123], [7.879, 7.685, 5.909], [1.656, 1.114, 13.324], [8.198, 4.75, 6.218], [9.816, 9.944, 7.222], [5.176, 10.099, 6.58], [4.969, 8.501, 6.802], [7.59, 0.715, 6.113], [8.074, 2.224, 10.718], [7.14, 6.091, 10.172], [8.616, 7.689, 7.346], [2.18, 0.494, 11.92], [1.46, 4.325, 13.045], [8.308, 8.568, 12.052], [2.608, 6.528, 8.477], [7.825, 3.662, 10.025], [9.007, 10.452, 5.897], [1.644, 2.746, 13.124], [3.485, 4.798, 10.188], [6.819, 10.279, 10.101], [1.221, 8.685, 11.365], [3.49, 7.952, 6.357], [3.874, 5.741, 11.435], [7.097, 7.52, 12.351], [9.09, 1.388, 9.795], [4.654, 1.617, 16.373], [8.546, 9.016, 5.145], [10.43, 4.483, 12.311], [6.987, 0.029, 8.497], [0.841, 7.789, 7.001], [8.214, 6.169, 5.375], [1.482, 3.083, 5.77], [3.98, 7.284, 10.875], [9.337, 10.366, 14.448], [6.249, 7.796, 6.064], [5.566, 3.624, 7.019], [2.211, 5.18, 9.252], [5.344, 5.456, 12.056], [0.974, 0.432, 9.593], [2.477, 4.132, 6.538], [10.492, 2.224, 7.714], [8.637, 2.555, 12.208], [5.49, 9.48, 10.555], [3.063, 9.495, 9.761], [2.716, 0.886, 14.49], [5.664, 2.043, 7.332], [4.088, 3.887, 6.391], [4.992, 8.235, 8.391], [1.833, 10.052, 10.647], [6.736, 4.058, 5.971], [0.886, 5.565, 10.115], [9.41, 3.754, 5.788], [3.608, 0.479, 21.841], [3.589, 4.108, 19.711], [2.195, 5.736, 22.326], [2.314, 5.622, 20.223], [4.79, 4.134, 16.182], [8.816, 2.237, 23.806], [8.818, 9.233, 23.807], [1.755, 7.539, 18.536], [1.08, 0.486, 22.041], [6.331, 3.988, 22.041], [0.758, 9.237, 23.853], [8.439, 7.649, 16.234], [10.112, 0.486, 23.433], [9.533, 4.164, 17.748], [6.674, 8.295, 15.427], [2.196, 9.236, 22.326], [6.804, 5.908, 16.837], [8.817, 5.738, 23.808], [3.483, 10.413, 18.17], [8.853, 4.134, 19.675], [6.238, 0.511, 19.104], [10.078, 9.462, 19.286], [7.507, 5.824, 19.905], [5.059, 8.411, 19.636], [3.307, 7.384, 19.775], [8.635, 2.624, 16.388], [8.859, 7.48, 21.849], [3.566, 9.234, 23.799], [8.86, 0.482, 21.85], [0.758, 2.237, 23.854], [9.044, 7.757, 19.64], [4.728, 3.043, 18.44], [0.657, 5.781, 18.151], [6.332, 0.488, 22.041], [3.606, 3.983, 21.843], [1.078, 3.986, 22.038], [4.859, 7.486, 23.428], [10.112, 5.792, 19.89], [7.448, 9.237, 22.334], [2.194, 2.237, 22.326], [7.721, 9.171, 20.338], [6.006, 2.236, 23.854], [4.6, 5.77, 19.225], [8.881, 1.3, 17.852], [7.774, 2.428, 20.219], [4.859, 0.485, 23.426], [10.112, 3.986, 23.432], [1.41, 9.657, 18.412], [1.173, 1.297, 18.229], [1.081, 7.485, 22.04], [6.333, 7.488, 22.043], [6.214, 6.846, 18.491], [4.859, 3.986, 23.427], [6.006, 5.736, 23.855], [9.722, 7.068, 17.75], [3.404, 10.458, 16.035], [4.312, 8.968, 15.046], [7.446, 2.237, 22.333], [3.564, 2.234, 23.796], [3.566, 5.737, 23.798], [0.759, 5.735, 23.853], [10.112, 7.485, 23.432], [10.49, 2.773, 19.896], [8.192, 0.551, 19.512], [3.608, 7.482, 21.842], [2.446, 2.289, 20.156], [2.536, 9.274, 20.231], [8.857, 3.984, 21.85], [7.447, 5.737, 22.335], [6.006, 9.238, 23.854], [4.582, 10.336, 19.767], [1.315, 6.42, 16.289], [4.978, 6.493, 14.999], [7.645, 8.165, 18.107], [8.609, 1.124, 15.105], [9.003, 3.699, 14.613], [1.685, 9.643, 16.507], [0.236, 4.332, 10.701], [1.097, 7.41, 13.917], [0.562, 8.06, 12.644], [9.437, 9.194, 15.579], [5.21, 7.868, 15.626], [4.871, 7.781, 17.141], [1.819, 3.802, 18.423], [1.253, 2.49, 19.126], [8.51, 9.644, 13.23], [0.107, 7.804, 10.573], [5.216, 2.887, 16.959], [6.756, 2.875, 16.942], [5.605, 5.415, 15.934], [1.092, 4.933, 14.493], [0.635, 6.366, 14.938], [0.252, 0.381, 13.751], [9.607, 6.415, 15.053]]}, "structure_after_r2SCAN": {"cell_angstrom": [10.5, 10.5, 29.0], "elements": "O O O Si O O Si O O Si Si Si O O Si Si O Si O Si O Si Si Si O O Si O Si O O O Si Si O O Si O O Si O O Si O O O O O O O O O O Si O Si Si O O Si O O O O O O O O Si O O O O Hf Hf O O O O O O O O Hf Hf O O Hf O O O Hf O O O O Hf Hf O O O O Hf O Hf O O O Hf O Hf Hf O O O O O Hf Hf Hf O O O Hf Hf O O Hf O Hf O O O Hf O Hf O O O O Hf O Hf O O O O O O Be O Be O P O O P O Be P O Be O P O O", "tags": "0110111100111100010000100000110111010111101111010000110011100111100010102121122122212112121111111122221112222122121112211221221112222211211222111111111111111111111111", "positions_angstrom": [[9.99, 1.163, 5.342], [6.812, 1.324, 10.847], [2.793, 5.462, 12.455], [6.334, 0.602, 7.132], [10.223, 8.236, 9.27], [7.99, 5.218, 12.54], [9.04, 4.089, 13.002], [9.81, 7.976, 12.032], [8.33, 4.993, 7.834], [7.31, 4.896, 9.099], [0.083, 1.791, 9.268], [4.421, 8.623, 9.85], [8.103, 9.506, 10.712], [0.548, 2.952, 10.246], [10.016, 8.405, 7.723], [2.273, 7.023, 6.952], [2.165, 5.665, 6.054], [6.96, 6.182, 11.76], [5.89, 4.426, 8.418], [10.462, 2.546, 6.131], [2.137, 4.033, 8.123], [7.879, 7.685, 5.909], [1.927, 1.339, 13.1], [8.198, 4.75, 6.218], [9.816, 9.944, 7.222], [5.176, 10.099, 6.58], [4.969, 8.501, 6.802], [7.59, 0.715, 6.113], [8.111, 2.29, 10.761], [7.188, 6.155, 10.128], [8.616, 7.689, 7.346], [2.46, 0.763, 11.692], [1.598, 4.52, 12.992], [8.382, 8.798, 12.129], [2.608, 6.528, 8.477], [7.832, 3.705, 10.054], [9.007, 10.452, 5.897], [1.863, 2.961, 13.023], [3.635, 4.867, 10.16], [6.863, 10.362, 10.108], [1.303, 8.968, 11.35], [3.49, 7.952, 6.357], [3.987, 5.86, 11.382], [7.22, 7.677, 12.361], [9.097, 1.424, 9.824], [4.788, 2.364, 16.238], [8.546, 9.016, 5.145], [10.542, 4.595, 12.316], [6.987, 0.029, 8.497], [0.841, 7.789, 7.001], [8.214, 6.169, 5.375], [1.482, 3.083, 5.77], [4.01, 7.4, 10.849], [9.648, 10.671, 14.292], [6.249, 7.796, 6.064], [5.566, 3.624, 7.019], [2.307, 5.169, 9.254], [5.45, 5.634, 12.045], [1.003, 0.472, 9.505], [2.477, 4.132, 6.538], [10.492, 2.224, 7.714], [8.692, 2.693, 12.238], [5.548, 9.54, 10.557], [3.151, 9.599, 9.652], [3.03, 1.093, 14.227], [5.664, 2.043, 7.332], [4.088, 3.887, 6.391], [4.992, 8.235, 8.391], [1.981, 10.237, 10.54], [6.736, 4.058, 5.971], [1.033, 5.491, 10.164], [9.41, 3.754, 5.788], [4.245, 1.146, 21.818], [4.187, 4.776, 19.697], [2.833, 6.402, 22.303], [2.92, 6.328, 20.143], [5.353, 4.801, 16.199], [9.454, 2.904, 23.783], [9.456, 9.9, 23.784], [2.535, 8.243, 18.392], [1.718, 1.153, 22.018], [6.969, 4.654, 22.018], [1.396, 9.903, 23.83], [9.016, 8.085, 16.273], [10.749, 1.152, 23.41], [9.716, 4.472, 17.688], [7.248, 8.912, 15.573], [2.834, 9.902, 22.304], [7.407, 6.491, 16.89], [9.454, 6.404, 23.785], [4.074, 10.977, 18.068], [9.427, 4.755, 19.595], [6.798, 1.183, 19.082], [10.787, 10.005, 19.383], [8.135, 6.486, 19.948], [5.718, 9.113, 19.638], [4.002, 8.082, 19.743], [9.002, 2.965, 16.351], [9.497, 8.147, 21.826], [4.204, 9.9, 23.776], [9.497, 1.148, 21.827], [1.395, 2.903, 23.831], [9.686, 8.369, 19.638], [5.191, 3.625, 18.394], [1.474, 6.569, 18.186], [6.97, 1.155, 22.018], [4.244, 4.65, 21.82], [1.716, 4.652, 22.015], [5.497, 8.152, 23.405], [10.739, 6.372, 19.78], [8.085, 9.903, 22.311], [2.832, 2.903, 22.303], [8.349, 9.807, 20.315], [6.643, 2.903, 23.832], [5.28, 6.394, 19.357], [9.441, 1.643, 17.806], [8.361, 3.068, 20.198], [5.497, 1.151, 23.404], [10.749, 4.652, 23.409], [2.004, 10.351, 18.389], [1.8, 1.97, 18.207], [1.719, 8.152, 22.017], [6.97, 8.154, 22.02], [6.85, 7.46, 18.537], [5.497, 4.652, 23.404], [6.644, 6.402, 23.832], [10.453, 7.738, 17.732], [3.817, 11.063, 15.892], [4.884, 9.556, 15.159], [8.084, 2.904, 22.31], [4.202, 2.9, 23.774], [4.204, 6.404, 23.775], [1.397, 6.401, 23.83], [10.749, 8.152, 23.409], [11.078, 3.421, 19.859], [8.74, 1.175, 19.515], [4.246, 8.148, 21.819], [3.032, 2.962, 20.139], [3.161, 9.924, 20.212], [9.494, 4.651, 21.827], [8.084, 6.403, 22.312], [6.644, 9.905, 23.831], [5.14, 11.023, 19.695], [1.845, 6.67, 16.188], [5.601, 7.111, 15.031], [8.301, 8.728, 18.13], [9.069, 1.419, 15.084], [9.154, 4.003, 14.582], [2.123, 10.295, 16.485], [0.326, 4.319, 10.712], [1.403, 7.554, 13.828], [0.748, 8.271, 12.646], [9.988, 9.474, 15.344], [5.794, 8.46, 15.715], [5.424, 8.277, 17.225], [2.386, 4.484, 18.402], [1.847, 3.169, 19.099], [8.593, 9.961, 13.235], [0.057, 8.267, 10.636], [5.598, 3.466, 16.884], [7.092, 3.146, 16.824], [6.217, 6.033, 15.952], [1.313, 5.092, 14.485], [1.007, 6.561, 14.917], [0.508, 0.606, 13.458], [10.011, 6.655, 15.204]]}, "run_times": ["melt and quench of 2 cells with the learned potential PET-MAD, 64 runs (166 atoms): 2,256 to 5,092 s each on 4 vCPUs (AMD EPYC, Intel Xeon).", "r²SCAN relaxation, 126 runs (166 atoms): 120 to 810 s each on 16 vCPUs (AMD EPYC, Intel Xeon).", "HSE06 single point, 4 runs (166 atoms): 592 to 668 s each on 16 vCPUs (AMD EPYC, Intel Xeon)."]}